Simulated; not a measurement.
{"formula": "BaPtZnSn2", "space_group": "P4/nmm", "property": "surface energy and work function", "of": {"face": "(1 0 0)", "termination": "BaPtZnSn2, with BaPtZnSn2 at 2.36 Å beneath it as cut"}, "method": {"name": "r²SCAN on a slab", "program": "dft", "known_error": "In our r²SCAN tests, work functions were 0.2 eV too low on average and up to 0.7 (37 faces of 16 crystals), and five elements' mean surface energies within 21% of measurement; compounds' are untested."}, "notes": ["The surface stress is rough: in our test on one face of a metal, it went from 0.8 to 1.9 N/m with the mesh and the thickness.", "The cut breaks 11.4 Ba–Sn (3.56 to 3.67 Å), 7.6 Ba–Pt (3.65 Å), 3.8 Ba–Zn (3.63 Å), 3.8 Pt–Sn (2.71 Å), 3.8 Sn–Sn (3.34 Å) and 3.8 Zn–Sn (2.81 Å) bonds per nm², for the two new faces together.", "The slab is bare and stoichiometric. A learned potential (PET-OMat) chose its cut and starting positions, from which r²SCAN relaxed it. A reconstruction may have been missed, and no other thickness was tried.", "The values leave out spin–orbit coupling."], "values": {"surface_energy_J_per_m2": 0.78, "work_function_eV": 3.64, "tensile_surface_stress_averaged_over_directions_N_per_m": 1.3, "outer_atoms_move_out_from_slab_middle_A": {"Ba": 0.02, "Pt": -0.18, "Zn": -0.03, "Sn": 0.07}}, "structure": {"origin_choice": 2, "cell": {"a": 4.729, "c": 11.114}, "sites": [["Ba", "2c", 0.25, 0.25, 0.2479], ["Pt", "2c", 0.25, 0.25, 0.6196], ["Zn", "2a", 0.75, 0.25, 0], ["Sn", "2b", 0.75, 0.25, 0.5], ["Sn", "2c", 0.25, 0.25, 0.8629]], "relaxed_in": "r²SCAN", "starting_structure": "a guess, made by putting other elements into another crystal's structure, and relaxing or resizing it with learned potentials", "slab": {"atoms": 30, "thickness_A": 14.2, "surface_cell": {"a": 4.73, "b": 11.11, "gamma": 90.0}}}, "ground_state": {"method": "r²SCAN", "program": "dft", "energy_above_hull_meV_per_atom": 0, "magnetic_order": "none"}, "run_times": {"this_property": ["The learned potential PET-OMat, first guess at the structure, which DFT may not use (10 atoms): 9 s on 4 vCPUs (AMD EPYC).", "The learned potential PET-OMat, screening and relaxations of candidate slabs, 3 runs (at most 112 atoms): from 29 s (1 face) to 4.9 min (13 faces) on 16 vCPUs, summing to 5.9 min.", "r²SCAN relaxation in a fixed cell, 4 runs (cell with vacuum): from 19 s (10 atoms, 64 k-points, 4 steps) to 2.6 min (40 atoms, 18 k-points, 8 steps) on 16 vCPUs, summing to 5.3 min.", "r²SCAN single point, 7 runs: from 10 s (10 atoms, 864 k-points) to 89 s (40 atoms, 45 k-points, cell with vacuum) on 16 vCPUs, summing to 5.2 min.", "r²SCAN single point (10 atoms, 144 k-points, cell with vacuum): 20 s on 4 vCPUs (AMD EPYC).", "Together these used 4.4 vCPU-hours.", "These runs were for 4 cuts of its faces together."]}}